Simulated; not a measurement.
{"formula": "Ga3O3(PO4)", "space_group": "R3m", "property": "surface energy and band edges", "of": {"face": "(0 1 -1 2)", "terminations": ["Ga, with 2 O at 0.23 Å and Ga2O at 1.82 Å beneath it as cut", "O, with O2P at 1.44 Å beneath it as cut"]}, "method": {"name": "r²SCAN on a slab", "program": "dft"}, "notes": ["The cut isn't flat, but goes round some atoms.", "The cut breaks 17.4 Ga–O (1.86 to 2.14 Å) bonds per nm², for the two new faces together.", "The slab's two sides differ, so its energy and stress are their means, and any pair of numbers is in the order of the terminations.", "The slab is bare and stoichiometric. A learned potential (PET-OMat) chose its cut.", "The remaining notes are on the crystal's structure and ground state.", "The gap in r²SCAN is typically 20 to 30% too narrow, by our tests."], "caution": "Some of these results are doubtful; see the notes after them.", "values": {"mean_surface_energy_J_per_m2": null, "ionisation_energy_eV": null, "electron_affinity_eV": null}, "structure": {"cell": {"a": 7.904, "c": 6.739}, "sites": [["Ga", "9b", 0.1299, 0.8701, 0], ["P", "3a", 0, 0, 0.5894], ["O", "3a", 0, 0, 0.8238], ["O", "9b", 0.207, 0.793, 0.772], ["O", "9b", 0.2265, 0.7735, 0.1965]], "relaxed_in": "r²SCAN", "starting_structure": "a measured one from the Crystallography Open Database", "slab": {"atoms": 66, "thickness_A": 18.1, "surface_cell": {"a": 5.09, "b": 7.9, "gamma": 90.0}}}, "ground_state": {"method": "r²SCAN", "program": "dft", "energy_above_hull_meV_per_atom": 0, "magnetic_order": "none"}, "notes_on_the_results": {"notes": ["As cut, the slab has an electric field inside, from a polar cut or from charge that passes between its sides, and it wasn't relaxed. Another termination of this face needn't have one. Such a field tilts a slab's levels, and makes its energy depend on its thickness. So its figures are unreliable, and none is given as a value."], "on_the_method": {"known_error": "None applies, since it gives no value."}}, "run_times": {"this_property": ["The learned potential PET-OMat, first guess at the structure, which DFT may not use (11 atoms): 14 s on 4 vCPUs (Intel Xeon).", "The learned potential PET-OMat, screening and relaxations of candidate slabs, 5 runs (at most 128 atoms): from 1.7 min (1 face) to 7.7 min (13 faces) on 16 vCPUs, summing to 19 min.", "r²SCAN single point, 21 runs: from 24 s (55 atoms, 16 k-points, cell with vacuum) to 9.8 min (132 atoms, 45 k-points, cell with vacuum) on 16 vCPUs (AMD EPYC), summing to 50 min.", "r²SCAN single point, 9 runs: from 13 s (11 atoms, 96 k-points) to 31 s (22 atoms, 63 k-points) on 4 vCPUs, summing to 2.9 min.", "r²SCAN relaxation in a fixed cell (33 atoms, 12 k-points, cell with vacuum, 6 steps): 2.0 min on 4 vCPUs (Intel Xeon Platinum 8488C).", "r²SCAN relaxation in a fixed cell (55 atoms, 12 k-points, cell with vacuum, 6 steps): 35 s on 16 vCPUs (AMD EPYC).", "r²SCAN single point with band energies (55 atoms, 16 k-points, bands at 29 k-points, cell with vacuum): 55 s on 16 vCPUs (AMD EPYC).", "r²SCAN single point with band energies, 2 runs (11 atoms, bands at 1 k-point): 7 s (4×4×4 k-mesh) and 8 s (54 k-points) on 4 vCPUs (AMD EPYC).", "HSE06 single point with band energies (11 atoms, 54 k-points, bands at 3 k-points): 10 s on 16 vCPUs (AMD EPYC).", "HSE06 single point (33 atoms, 6 k-points, cell with vacuum): 2.8 min on 16 vCPUs (AMD EPYC).", "Together these used 20 vCPU-hours.", "These runs were for 8 cuts of its faces together."]}}